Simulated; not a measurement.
{"formula": "CsK2PdF5", "space_group": "P4/mbm", "property": "refractive index and optical absorption", "method": {"name": "r²SCAN by independent particles, moved to HSE06's gap, without excitons, local fields, phonons or spin–orbit coupling", "program": "dft", "known_error": "In our tests on 54 crystals with direct gaps over 1.2 eV, it missed the refractive index measured below the gap by 3% on average, while Abbe numbers were about a quarter too high, and absorption near the edge was often only half the measured."}, "notes": ["If this gap lies between the filled and the empty d levels of Pd, excitations within that shell can absorb light far below it.", "The onsets share the error of HSE06's gap. We have no test on such crystals, and in our tests on nine compounds of Pd, Pt or Ir without moments, none an oxide, fluoride or chloride, HSE06 missed the measured gap by 0.3 eV on average, either way.", "The remaining notes are on the crystal's structure and ground state.", "In our tests on compounds of Rh, Ir, Pd, Pt or Au with oxygen or a halogen, the gap in r²SCAN was typically 30 to 50% narrower than HSE06's, which may itself be too wide."], "caution": "Some of these results are doubtful; see the notes after them.", "values": {"refractive_index_at_long_wavelengths": 1.54, "electronic_permittivity": 2.38, "refractive_index_at_589_nm": 1.56, "refractive_index_at_589_nm_by_polarisation": {"across c": 1.55, "along c": 1.57}, "birefringence_at_long_wavelengths": 0.024, "birefringence_at_589_nm": 0.026, "abbe_number": 60, "onset_of_direct_absorption_at_1_per_μm_eV": 5.24, "onset_above_band_gap_eV": 0.57, "onset_of_direct_absorption_at_10_per_μm_eV": 7.34, "direct_absorption_at_589_nm_per_μm": 0, "efficiency_of_an_ideal_solar_cell_0.5_μm_thick_by_direct_absorption_percent": 0.0}, "structure": {"cell": {"a": 7.317, "c": 6.211}, "sites": [["Cs", "2a", 0, 0, 0], ["K", "4h", 0.1753, 0.6753, 0.5], ["Pd", "2d", 0, 0.5, 0], ["F", "2b", 0, 0, 0.5], ["F", "8k", 0.3681, 0.8681, 0.2269]], "relaxed_in": "r²SCAN", "starting_structure": "a calculated one from the Materials Project"}, "ground_state": {"method": "r²SCAN", "program": "dft", "energy_above_hull_meV_per_atom": 0, "magnetic_order": "none"}, "notes_on_the_results": {"notes": ["Every transition is moved up by 1.90 eV, which makes the least direct gap 4.67 eV, as in HSE06. That is also its band gap, to within 0.02 eV.", "The transition across r²SCAN's least direct gap, at A, is forbidden or nearly so: its Kane energy 2|p|²/m is under 0.01 eV. No transition at that point up to 3.0 eV higher has a mean Kane energy of 1 eV.", "Direct absorption that is under 1 per μm, but can still matter in a thick piece, begins at the least direct gap of 4.67 eV.", "The polarisations' onsets lie close together: their spread, from where one reaches 1 per μm to where all do, is 0.03 eV.", "Up to 12 eV, the mean ε₂, smoothed, has peaks of 0.16 at 5.4 eV, 1.6 at 7.5 eV, 7.6 at 8.3 eV and 1.4 at 11.0 eV.", "Spin–orbit coupling, which is left out, narrows the least direct gap by 0.09 eV, and may move the onsets by as much."]}, "run_times": {"this_property": ["HSE06 single point with band energies (18 atoms, 36 k-points, bands at 6 k-points): 30 s on 16 vCPUs (AMD EPYC).", "r²SCAN single point with independent-particle optics, 2 runs (18 atoms, 48 k-points): 20 s (1 k-point for the optics, 42 empty bands) and 8.9 min (76 empty bands) on 4 vCPUs (AMD EPYC).", "Together these used 45 vCPU-minutes."]}}